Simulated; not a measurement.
{"material": "amorphous As₂₇In₁₅S₅₈", "nominal_atomic_percent": {"As": 27.0, "In": 15.0, "S": 58.0}, "how_its_cells_were_made": "A learned potential (a NEP) cooled 6 melts of about 100 atoms (starting temperature 1200 K) at 0.7 K/ps, under 0.3 GPa, and another, PET-MAD, annealed them. VASP, in r²SCAN+rVV10 without spin, then relaxed each glass's atoms and volume at 0 K. The melts were cooled under a load, which was chosen to bring six trial glasses near their measured densities. So fast a quench leaves more disorder than a real glass has, and the composition may really crystallise or unmix.", "cell": "Number 4 of 6. One cell's values scatter about the glass's.", "atoms_in_the_cell": {"As": 27, "In": 15, "S": 58}, "structure": {"method": "A learned potential's quench, last relaxed in r²SCAN+rVV10 by our DFT code.", "cubic_cell_side_angstrom": 13.65, "positions_angstrom": {"As": [[9.49, 4.34, 6.7], [4.8, 3.71, 6.01], [3.53, 6.65, 7.84], [7.22, 0.61, 6.44], [0.47, 1.54, 12.15], [2.77, 10.46, 7.41], [5.56, 9.96, 1.52], [12.83, 10.11, 3.62], [12.29, 6.45, 10.48], [11.88, 7.12, 6.95], [7.96, 3.6, 4.77], [7.17, 1.99, 13.25], [4.41, 0.74, 1.56], [11.69, 9.28, 13.28], [7.1, 7.67, 12.14], [10.93, 12.29, 6.55], [12.92, 2.4, 4.74], [3.72, 5.75, 1.39], [9.44, 11.59, 4.68], [4.57, 11.07, 12.27], [4.91, 4.72, 12.04], [2.79, 1.5, 4.74], [13.22, 1.55, 9.77], [4.13, 11.49, 2.99], [1.91, 8.88, 5.61], [5.57, 9.07, 6.16], [0.99, 8.06, 1.46]], "In": [[2.0, 12.06, 10.38], [8.15, 4.23, 10.5], [8.16, 4.76, 1.66], [9.08, 10.56, 11.44], [11.76, 12.62, 12.28], [0.79, 13.15, 7.03], [9.46, 11.59, 1.28], [11.24, 3.69, 12.77], [11.14, 5.48, 3.34], [1.73, 5.85, 12.1], [7.7, 7.99, 3.38], [8.34, 7.81, 8.19], [6.3, 11.61, 8.77], [0.65, 4.32, 2.29], [9.37, 0.53, 9.27]], "S": [[12.15, 5.39, 8.41], [11.93, 13.35, 9.77], [4.74, 6.95, 5.95], [9.09, 4.93, 12.8], [3.04, 12.59, 1.33], [11.68, 10.23, 11.21], [6.44, 12.19, 6.38], [1.6, 0.7, 9.15], [9.44, 6.9, 2.03], [5.26, 8.11, 2.78], [7.45, 10.53, 2.63], [3.37, 4.39, 7.58], [0.58, 7.55, 10.68], [13.47, 9.62, 5.76], [4.66, 12.55, 10.41], [3.6, 3.49, 4.03], [0.38, 1.89, 2.86], [9.68, 3.33, 3.23], [12.07, 11.19, 0.8], [5.89, 0.18, 13.52], [1.46, 7.14, 7.01], [6.09, 6.22, 10.67], [12.19, 1.41, 13.34], [5.98, 9.04, 8.4], [9.77, 0.63, 6.76], [13.15, 4.52, 11.34], [1.06, 2.16, 6.18], [2.78, 9.98, 11.64], [8.75, 11.66, 9.22], [2.84, 12.22, 6.02], [10.71, 8.63, 8.11], [8.85, 7.91, 10.73], [12.67, 8.01, 2.72], [2.07, 6.47, 2.87], [7.88, 5.24, 8.09], [10.04, 6.26, 5.68], [10.06, 2.68, 10.33], [6.12, 2.86, 11.24], [4.26, 1.55, 6.53], [3.52, 7.23, 13.36], [3.21, 4.39, 10.7], [9.2, 12.81, 12.7], [6.41, 9.78, 11.45], [0.77, 12.99, 12.44], [13.2, 4.74, 4.65], [1.72, 9.91, 2.24], [6.26, 3.26, 1.17], [12.64, 13.03, 5.35], [0.81, 10.9, 8.49], [6.96, 1.22, 8.56], [2.34, 4.14, 0.41], [10.04, 13.11, 3.15], [5.47, 13.37, 3.26], [10.57, 9.69, 4.15], [9.41, 9.31, 0.01], [12.26, 5.11, 1.07], [7.77, 8.73, 5.78], [6.87, 5.35, 3.92]]}}, "density": {"method": "The volume that VASP's r²SCAN+rVV10 gave after the learned potential's quench.", "known_error": "It was about 4% under the measured density in 32 chalcogenide glasses and films.", "g_per_cm3": 3.66}, "thermal_conductivity": {"method": "Calculated by the harmonic theory of Allen and Feldman, in r²SCAN+rVV10 without spin, by our plane-wave PAW DFT code. That relaxed the cell's atoms again at its volume, to 0.003 eV/Å, and found its force constants by perturbation theory, at 300 eV and Γ. They were interpolated to 4×4×4 wavevectors, with the long-ranged forces of the Born charges. A mode's diffusivity sums its couplings to the others by the heat flux, and we gave that sum's delta function a Gaussian's standard deviation of 0.58 meV, which is four spacings of the lower half of the modes. The modes have Bose–Einstein statistics, and the structure is frozen at every temperature. Anharmonicity, the long free paths of sound waves, any electrons' heat and a film's interfaces are left out.", "known_error": "It usually reads low, and it failed its check on changes. For about 35 chalcogenide glasses and films at room temperature, it gave a median of about 0.75 of the measured value, and 0.6 to 1.15 for eight in ten. Most bulk selenides read about 0.7, as did Ge₂Sb₂Te₅, the best-measured film, while one laboratory's films and two Te-rich glasses mostly read high. It followed the changes among bulk Ge–Ga–Se glasses, but among like tellurides it did worse than assuming none. Other temperatures are unchecked, and many such glasses soften or crystallise below 600 K.", "at_300_k_w_per_m_k": 0.216, "along_x_y_and_z_at_300_k_w_per_m_k": [0.224, 0.207, 0.219], "by_temperature_w_per_m_k": {"100 K": 0.171, "150 K": 0.194, "200 K": 0.206, "250 K": 0.213, "300 K": 0.216, "400 K": 0.221, "500 K": 0.223, "600 K": 0.224}}, "dielectric_response": {"method": "Perturbation theory in r²SCAN+rVV10 by our DFT code, on one shifted k-point, with the ions' part from the harmonic modes at Γ. One soft mode can dominate that part in a cell.", "known_error": "These weren't checked against measurements, and defect levels in a quenched cell's gap can inflate them. In 99 chalcogenide cells the electronic constant was a median 6% above that of a method in VASP, and the static one 9%.", "electronic_dielectric_constant": 6.7, "static_dielectric_constant": 13.0, "mean_born_charges_e": {"As": 1.86, "In": 3.23, "S": -1.7}}, "run_times": ["r²SCAN+rVV10 relaxation, perturbation theory with a field and Allen–Feldman sums in our DFT code (100 atoms): 621 s on 16 vCPUs (AMD EPYC)."]}